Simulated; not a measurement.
{"formula": "HfSnGe2O7", "space_group": "C2", "property": "electronic permittivity and Born charges", "method": {"name": "HSE06 perturbation theory, with the ions held, on the structure from r²SCAN", "program": "dft", "known_error": "In our tests of HSE06 on 19 crystals without moments, the electronic permittivity was typically 2% from the measured one, and at worst 35% too low."}, "notes": ["The indices and the reflectance, at normal incidence, hold well below the gap and above the vibrations, and the polarisability is by Clausius and Mossotti's relation. A single permittivity is a mean over directions, and the single index and the reflectance follow from the mean electronic permittivity. The principal indices are listed lowest first, and the birefringence is their spread.", "Tensors have x along a and y in the plane of a and b, and a Born tensor is that of the atom at its site's listed position, with a row for each direction of the field. An element's sites are numbered in the structure's order.", "The values leave out spin–orbit coupling.", "The remaining notes are on the crystal's structure and ground state.", "The gap in r²SCAN is typically 20 to 30% too narrow, by our tests."], "caution": "Some of these results are doubtful; see the notes after them.", "values": {"electronic_permittivity": 3.91, "refractive_index": 1.98, "principal_refractive_indices": [1.941, 1.976, 2.017], "birefringence": 0.075, "reflectance_below_the_gap": 0.108, "electronic_polarisability_Å3_per_formula_unit": 17.5, "electronic_permittivity_tensor": [[4.06, 0, 0.05], [0, 3.91, 0], [0.05, 0, 3.78]], "born_charges_e": [{"site": "Hf", "mean": 5.26, "tensor": [[5.95, 0, -0.34], [0, 5.22, 0], [0.03, 0, 4.6]]}, {"site": "Sn", "mean": 3.42, "tensor": [[3.9, 0, 0.7], [0, 3.52, 0], [0.7, 0, 2.84]]}, {"site": "Ge", "mean": 3.8, "tensor": [[3.72, 0.07, 0.12], [0.06, 3.6, 0.06], [-0.04, -0.06, 4.09]]}, {"site": "O1", "mean": -2.19, "tensor": [[-3.17, 0, 0.55], [0, -1.56, 0], [0.54, 0, -1.84]]}, {"site": "O2", "mean": -2.35, "tensor": [[-1.7, 0.05, -0.91], [0.15, -2.63, 0.27], [-0.93, 0.28, -2.71]]}, {"site": "O3", "mean": -2.34, "tensor": [[-2.29, 0.49, -0.23], [0.57, -2.71, 1.1], [-0.15, 1.02, -2.03]]}, {"site": "O4", "mean": -2.36, "tensor": [[-3.07, -0.12, 0.56], [0.03, -1.85, 0.81], [0.49, 0.75, -2.15]]}]}, "structure": {"cell": {"a": 7.192, "b": 8.66, "c": 4.863, "beta": 100.42}, "sites": [["Hf", "2a", 0, 0, 0], ["Sn", "2a", 0, 0.4011, 0], ["Ge", "4c", 0.2193, 0.6819, 0.4315], ["O", "2b", 0, 0.6144, 0.5], ["O", "4c", 0.1253, 0.1972, 0.2472], ["O", "4c", 0.1869, 0.8484, 0.2246], ["O", "4c", 0.1981, 0.0314, 0.7528]], "relaxed_in": "r²SCAN", "starting_structure": "a calculated one from the Open Quantum Materials Database"}, "ground_state": {"method": "r²SCAN", "program": "dft", "energy_above_hull_meV_per_atom": 90, "magnetic_order": "none"}, "notes_on_the_results": {"notes": ["The structure's stability wasn't tested in HSE06. In r²SCAN a vibration at Γ is imaginary, at 32i cm⁻¹."]}, "run_times": {"this_property": ["HSE06 single point (11 atoms, 24 k-points): 15 s on 16 vCPUs (AMD EPYC).", "HSE06 DFPT permittivity and Born charges with their ground state (11 atoms, 24 k-points, further k-points of its own for the field's response): 47 s on 16 vCPUs (AMD EPYC).", "Together these used 17 vCPU-minutes."]}}